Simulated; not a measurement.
{"formula": "TlPu2F7", "space_group": "Cmmm", "property": "effective masses", "method": {"name": "r²SCAN without spin–orbit coupling or phonons, as the bare bands' conductivity masses, averaged over each edge's carriers at 300 K", "program": "The DFT code and BoltzTraP2 26.3.1"}, "notes": ["A carrier's mass is the harmonic mean over directions.", "The distance to the next band is the least at one k-point, among the states within 0.1 eV of the edge.", "The moments are held in their order, which a real crystal may have lost at 300 K. Another order, even of nearly the same energy, can halve or double a heavy mass.", "Values are capped at 50 mₑ. A heavier mass is only rough, and the interpolation's noise can make it far too light.", "In reality an actinide's 5f bands are much changed by spin–orbit coupling and by correlation, which are left out, so the figures for any edge that is made of them are only a rough guide.", "Coordinates of k are in the reciprocal axes of the conventional cell.", "The remaining notes are on the crystal's structure and ground state.", "A partly filled 5f shell has several states in r²SCAN, and a calculation can end in one that is up to 0.1 eV per atom above the lowest, with another gap and another ranking of the magnetic orders.", "r²SCAN puts the filled 5f levels of plutonium too high and the empty ones too low, so the real gap may be much wider than r²SCAN's, as it was by 1.5 to 2 eV in our tests of three dioxides.", "The ground state's two gaps alone don't show whether spin–orbit coupling has inverted the bands.", "With spin–orbit coupling a gap in r²SCAN is usually too narrow, unless the bands are inverted, so it needn't be nearer the real one than the gap without.", "r²SCAN can choose the wrong magnetic order, or give one to a crystal that really has none."], "caution": "Some of these results are doubtful; see the notes after them.", "values": {"electron_mass_mₑ": 18, "electron_masses_by_direction_mₑ": {"along c": 7.2, "along a": "over 50", "along b": "over 50"}, "electron_density_of_states_mass_mₑ": 29, "effective_density_of_conduction_states_at_300_K_per_cm3": 3.9e+21, "conduction_bottom_at": "zone-boundary point k = (0, 0, 0.5)", "distance_to_the_next_conduction_band_of_its_spin_eV": 0.0, "hole_mass_mₑ": "over 50", "hole_masses_by_direction_mₑ": {"along c": "over 50", "along b": "over 50", "along a": "over 50"}, "hole_density_of_states_mass_mₑ": "over 50", "valence_top_at": "Γ", "distance_to_the_next_valence_band_of_its_spin_eV": 0.03}, "structure": {"cell": {"a": 7.352, "b": 11.891, "c": 4.532}, "sites": [["Tl", "2a", 0, 0, 0], ["Pu", "4j", 0, 0.3075, 0.5], ["F", "2c", 0.5, 0, 0.5], ["F", "4i", 0, 0.289, 0], ["F", "8q", 0.1873, 0.1441, 0.5]], "relaxed_in": "r²SCAN", "starting_structure": "a calculated one from the Alexandria database"}, "ground_state": {"method": "r²SCAN", "program": "dft", "energy_above_hull_meV_per_atom": 108, "magnetic_order": "antiferromagnetic"}, "notes_on_the_results": {"notes": ["Spin–orbit coupling, which is left out, takes much of r²SCAN's gap, so the real masses may be far from these, and even several times lighter.", "Electrons, whose edge lies at the zone-boundary point k = (0, 0, 0.5): 7.25 mₑ along c, 64 along a and 99 along b, with a harmonic mean of 18.3. Their density-of-states mass, with all bands and valleys, is 29.1 mₑ. At the edge's own wavevector, the next band of its spin lies 0.03 eV higher. Among the states within 0.1 eV of the edge, that vertical distance falls to zero.", "Holes, whose edge lies at Γ: 320 mₑ along c, 1800 along b and 2200 along a, with a harmonic mean of 720. Their density-of-states mass, with all bands and valleys, is 51 mₑ. At the edge's own wavevector, the next band of its spin lies 0.04 eV lower. Among the states within 0.1 eV of the edge, that vertical distance falls to about 0.03 eV.", "HSE06 puts the conduction bottom at zone-boundary point k = (0.5, 0.5, 0), so the electrons' masses may differ from these.", "HSE06 puts the valence top at zone-boundary point k = (0.5, 0.5, 0), so the holes' masses may differ from these.", "The gap of these bands, 1.27 eV, is well under HSE06's, 3.25, so their edges may be other states than the real ones, or have other shapes.", "A check of the slopes at some points suggests that the interpolation makes the electrons about 12% too heavy.", "The remaining notes are on the crystal's structure and ground state.", "The ground state's moments on plutonium are the spins alone, without the orbital moments that spin–orbit coupling brings. The real moments on plutonium, and their order, may be quite different, or they may vanish."], "on_the_method": {"known_error": "We have no test on magnets or on bands as narrow as its electrons' and holes', whose masses depend strongly on the functional, and whose real carriers often hop as small polarons."}}, "run_times": {"this_property": ["r²SCAN single point with band energies, 5 runs (10 atoms, 192 k-points, spin-polarised): from 36 s (bands at 258 k-points) to 2.1 min (bands at 320 k-points) on 16 vCPUs, summing to 8.1 min.", "BoltzTraP2, band interpolation and Boltzmann transport (10 atoms, 14 bands, 511 irreducible k-points): 9 s on 4 vCPUs (AMD EPYC).", "Together these used 2.2 vCPU-hours."]}}